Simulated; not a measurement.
{"formula": "Ca6Ag3Ge5", "space_group": "Cm", "property": "Bader charges", "method": {"name": "r²SCAN, with Bader's analysis of the density", "program": "our DFT code", "known_error": "In our tests on over 100 crystals, our DFT code's and VASP's mean charges of an element differed by 0.01 e in the median, and by about 0.3 e at most, in perchlorates, where our DFT code's match a calculation with all the electrons."}, "notes": ["Sites are numbered by element in the order of the structure's list, and are given only where an element's atoms differ by 0.05 e or more.", "A Bader charge is not an oxidation state: in a salt it's usually smaller, and in an alloy it also counts how the atoms share the space.", "Our own script averages the atoms' charges, and gives any maximum of the density on a bond between two like atoms of a non-metal or metalloid to those atoms.", "Electrons between the atoms, as in an electride, count as an atom's unless the density has a maximum there."], "values": {"mean_charges_e": {"Ca": 1.38, "Ag": -0.66, "Ge": -1.25}, "charges_of_unlike_sites_e": {"Ag1": -0.72, "Ag2": -0.65, "Ag3": -0.63, "Ge1": -0.83, "Ge2": -1.32, "Ge3": -1.4, "Ge4": -1.41, "Ge5": -1.31}, "mean_basin_volumes_Å3": {"Ca": 15.0, "Ag": 25.6, "Ge": 33.0}}, "structure": {"cell": {"a": 10.859, "b": 4.53, "c": 14.351, "beta": 109.88}, "sites": [["Ca", "2a", 0, 0, 0], ["Ca", "2a", 0.064, 0, 0.5397], ["Ca", "2a", 0.1372, 0, 0.3029], ["Ca", "2a", 0.2053, 0, 0.8467], ["Ca", "2a", 0.3414, 0, 0.1498], ["Ca", "2a", 0.8642, 0, 0.6977], ["Ag", "2a", 0.3674, 0, 0.5322], ["Ag", "2a", 0.7206, 0, 0.4649], ["Ag", "2a", 0.8473, 0, 0.3101], ["Ge", "2a", 0.4649, 0, 0.3779], ["Ge", "2a", 0.4987, 0, 0.8494], ["Ge", "2a", 0.5749, 0, 0.6992], ["Ge", "2a", 0.6291, 0, 0.1488], ["Ge", "2a", 0.7089, 0, 0.9992]], "relaxed_in": "r²SCAN", "starting_structure": "a calculated one from the Materials Project"}, "ground_state": {"method": "r²SCAN", "program": "our DFT code", "energy_above_hull_meV_per_atom": 0, "magnetic_order": "none"}, "run_times": {"this_property": ["Our DFT code, r²SCAN single point with Bader charges (14 atoms, 288 k-points): 31 s on 16 vCPUs (AMD EPYC)."]}}